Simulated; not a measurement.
{"formula": "Co2SeS3", "space_group": "P-3m1", "property": "electric field gradients and quadrupole couplings", "method": {"name": "r²SCAN+rVV10", "program": "dft", "known_error": "In our tests on 74 crystals, 83 quadrupole couplings of various elements lay typically 10% from the measured ones, and within 25% four times in five, though small ones can be far off."}, "notes": ["The gradients are for atoms at rest. Vzz is the tensor's principal value of largest size. A coupling is the size of eQVzz/h, for the isotope's tabulated quadrupole moment Q (Stone, IAEA, INDC(NDS)-0833, 2021). A site's number counts its element's sites in the structure's order."], "caution": "Some of these results are doubtful; see the notes after them.", "structure": {"cell": {"a": 6.645, "c": 4.902}, "sites": [["Co", "1a", 0, 0, 0], ["Co", "3e", 0.5, 0, 0], ["Se", "2d", "1/3", "2/3", 0.276], ["S", "6i", 0.1676, 0.8324, 0.7671]], "relaxed_in": "r²SCAN+rVV10", "starting_structure": "a calculated one from the Alexandria database"}, "values": {"sites": {"Co1": {"Vzz_1e21_V_per_m2": 1.85, "asymmetry": 0.07, "Vzz_axis": "along c", "isotope": "59Co", "quadrupole_coupling_size_MHz": 18.8, "highest_NQR_line_MHz": 4.02}, "Co2": {"Vzz_1e21_V_per_m2": 2.39, "asymmetry": 0.32, "isotope": "59Co", "quadrupole_coupling_size_MHz": 24.3, "highest_NQR_line_MHz": 5.16}, "Se": {"Vzz_1e21_V_per_m2": 2.46, "asymmetry": 0.47}, "S": {"Vzz_1e21_V_per_m2": -1.54, "asymmetry": 0.06, "isotope": "33S", "quadrupole_coupling_size_MHz": 2.58, "highest_NQR_line_MHz": 1.29}}}, "ground_state": {"method": "r²SCAN+rVV10", "program": "dft", "energy_above_hull_meV_per_atom": 116, "magnetic_order": "none"}, "notes_on_the_results": {"notes": ["At Co1, a coarser mesh of k-points changes the gradient by 6%.", "At Co2, a coarser mesh of k-points changes the gradient by 7%.", "By Löwdin's projections, Co1's d orbitals hold 7.76 electrons, and dxy + dx²−y² − (dxz + dyz)/2 − dz² is +0.01, with z along the axis of Vzz; Co2's d orbitals hold 7.79 electrons, and dxy + dx²−y² − (dxz + dyz)/2 − dz² is +0.01, with z along the axis of Vzz. These counts move charge from anions to cations, so they compare only between sites with like neighbours, and to about 0.03 electron. A positive imbalance makes Vzz more positive, but uneven p orbitals, which aren't counted, often outweigh it.", "At Se and S, a coarser mesh of k-points may change the gradient by up to a quarter, or by 0.04 × 10²¹ V/m² where it is small.", "The remaining notes are on the crystal's structure and ground state.", "The crystal's relaxation moved far from the starting structure.", "The crystal's relaxation began in space group C2/m with 12 atoms in the primitive cell, and ended within 0.03 Å of the higher symmetry of space group P-3m1."]}, "run_times": {"this_property": ["r²SCAN+rVV10 single point with electric field gradients, 2 runs (12 atoms): 18 s (480 k-points) and 26 s (1,008 k-points) on 16 vCPUs (AMD EPYC).", "r²SCAN+rVV10 single point (12 atoms, 480 k-points): 32 s on 16 vCPUs (AMD EPYC).", "Together these used 20 vCPU-minutes."]}}